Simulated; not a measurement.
{"formula": "V11FeB8", "space_group": "P2/m", "property": "relaxed structure and formation energy", "method": {"name": "r²SCAN", "program": "dft", "known_error": "On magnetic metals in our tests, it missed measured formation enthalpies by 0.08 eV per atom and volumes by 2% on average. Its competing phases and elements may have used any of our builds. Put on one zero, their energies agreed within 0.13 meV per atom in nine of ten, but about one magnetic run in fifty ended in another state."}, "notes": ["A learned potential took the relaxation's first steps, and DFT finished it. No distortion of lower symmetry was looked for, except any that an order of spins or orbitals brings, so the crystal may be unstable against one.", "The hull is built from a list of measured and predicted phases of these elements, in the same method. Most of those were relaxed by a learned potential and then loosely by DFT, which in a few left the potential's cell as it was.", "In our tests the cohesive energies of 22 transition metals missed by 0.4 eV per atom on average, and a compound carries its elements' errors in proportion.", "The states at the Fermi level are averaged over about 0.1 eV.", "A label such as V1 counts that element's sites, in the structure's order.", "The formation energy is relative to bcc V, ferromagnetic bcc Fe and α-rhombohedral B.", "Our list of phases has no other structure of this formula, so none was compared.", "The relaxed crystal is itself among the listed phases, one from the Materials Project.", "r²SCAN puts the magnetic metals Cr, Fe and Co too low in energy beside many of their compounds, so one that has been made can seem unstable, most of all where that element is among its competing phases. In our tests, the formation energies of CoSb, Co₂P, Zr₂Co, HfCo₂, FeGe, FeSi and Cr₃Si lay about 0.1 to 0.2 eV per atom above measured ones, but those of Pt's alloys with Cr or Fe (CrPt₃, FePt, FePt₃ and Fe₃Pt) lay about as far below.", "r²SCAN can give a metal moments that are too large, or that the real one lacks, and can choose the wrong order."], "caution": "Some of these results are doubtful; see the notes after them.", "structure": {"cell": {"a": 5.679, "b": 3.006, "c": 11.341, "beta": 90.02}, "sites": [["V", "1a", 0, 0, 0], ["V", "2m", 0.4996, 0, 0.749], ["V", "2n", 0.1779, 0.5, 0.3407], ["V", "2n", 0.1781, 0.5, 0.8382], ["V", "2n", 0.3217, 0.5, 0.0897], ["V", "2n", 0.3209, 0.5, 0.5879], ["Fe", "1c", 0, 0, 0.5], ["B", "2m", 0.1107, 0, 0.6927], ["B", "2m", 0.1114, 0, 0.1961], ["B", "2m", 0.3899, 0, 0.4445], ["B", "2m", 0.3888, 0, 0.9443]], "relaxed_in": "r²SCAN", "before_relaxation": {"source": "a calculated one from the Materials Project", "space_group": "P2/m", "cell": {"a": 5.697, "b": 3.029, "c": 11.373, "beta": 90.05}, "sites": [["V", "1a", 0, 0, 0], ["V", "2m", 0.4999, 0, 0.7485], ["V", "2n", 0.1776, 0.5, 0.3407], ["V", "2n", 0.1778, 0.5, 0.8377], ["V", "2n", 0.3218, 0.5, 0.0895], ["V", "2n", 0.3231, 0.5, 0.5881], ["Fe", "1c", 0, 0, 0.5], ["B", "2m", 0.1098, 0, 0.6909], ["B", "2m", 0.1113, 0, 0.1964], ["B", "2m", 0.3862, 0, 0.4451], ["B", "2m", 0.389, 0, 0.9444]]}}, "values": {"formation_energy_eV_per_atom": -0.765, "energy_above_hull_meV_per_atom": 18, "cohesive_energy_eV_per_atom": 6.04, "band_gap_eV": 0.0, "states_at_fermi_level_per_eV_per_atom": 0.36, "unenhanced_sommerfeld_coefficient_mJ_per_K2_per_mol_of_atoms": 0.84, "density_g_per_cm3": 6.03, "volume_Å3_per_atom": 9.68, "magnetic_order": "ferromagnetic", "kind_of_order_is_decided_in_this_method": false, "net_moment_μB_per_formula_unit": 1.89, "dimensions_of_bonding": 3, "is_polar": false, "nearest_neighbours_Å": {"B–B": 1.77, "V–B": 2.25, "Fe–B": 2.27}, "neighbours": {"V1 and V2": "4 B at 2.28 to 2.31 Å and 10 V (8 at 2.57 to 2.58 and 2 at 3.01 Å)", "V3 and V6": "6 B at 2.25 to 2.26 Å, 2 Fe at 2.56 Å and 9 V at 2.57 to 3.01 Å", "V4 and V5": "6 B at 2.26 to 2.27 Å and 11 V at 2.57 to 3.01 Å", "Fe": "4 B (2 at 2.27 and 2 at 2.30 Å) and 8 V at 2.56 Å", "B1 and B3": "1 B at 1.77 to 1.78 Å, 7 V at 2.25 to 2.30 Å and 1 Fe at 2.27 to 2.30 Å", "B2 and B4": "1 B at 1.78 to 1.79 Å and 8 V at 2.26 to 2.31 Å"}, "shortest_distances_of_other_pairs_Å": {"Fe–Fe": 3.01}, "lowest_mixture_of_other_formulas": [{"formula": "V3B2", "space_group": "P4/mbm", "share_of_atoms": 0.667, "formation_energy_eV_per_atom": -0.796, "structure_is_from": "the Materials Project"}, {"formula": "VB", "space_group": "Cmcm", "share_of_atoms": 0.267, "formation_energy_eV_per_atom": -0.917, "structure_is_from": "the Materials Project"}, {"formula": "VFe3", "space_group": "Immm", "share_of_atoms": 0.067, "formation_energy_eV_per_atom": -0.115, "structure_is_from": "our own calculations"}], "energy_above_that_mixture_meV_per_atom": 18}, "notes_on_the_results": {"notes": ["Another state ties with parallel spins, which are shown by convention.", "The magnetic order is undecided, since the lowest states are too close to rank with confidence.", "A non-collinear magnetic order, of which none was calculated, is likely to be lower."]}, "run_times": {"relaxation_and_ground_state": ["The learned potential PET-OMat, first guess at the structure, which DFT may not use (20 atoms): 9 s on 4 vCPUs (AMD EPYC).", "r²SCAN single point (20 atoms, 48 k-points, spin-polarised): 25 s on 4 vCPUs (AMD EPYC).", "r²SCAN single point, 32 runs: from 8 s (20 atoms, 224 k-points, light settings) to 3.1 min (80 atoms, 128 k-points, spin-polarised) on 16 vCPUs (AMD EPYC), summing to 18 min.", "r²SCAN relaxation, 3 runs (spin-polarised): from 32 s (20 atoms, 200 k-points, 5 steps) to 6.5 min (80 atoms, 128 k-points, 5 steps) on 16 vCPUs (AMD EPYC), summing to 8.5 min.", "r²SCAN single point with band energies (20 atoms, 512 k-points, bands at 290 k-points, spin-polarised): 85 s on 16 vCPUs (AMD EPYC).", "Together these used 7.4 vCPU-hours."]}}